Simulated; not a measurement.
{"formula": "LaScMgGe2", "space_group": "I-4m2", "property": "plasma frequency and Fermi velocity", "method": {"name": "r²SCAN", "program": "The DFT code and BoltzTraP2 26.3.1", "known_error": "In our tests on 28 metals, its plasma frequencies missed the measured ones by 13% in the median and were mostly too high, most of all in the magnets Fe and FeSn, at 1.7 and 2.6 times the measured."}, "notes": ["BoltzTraP2 interpolated the bands from 180 irreducible k-points. The sums over the Fermi surface are at 300 K, without spin–orbit coupling. The plasma frequency is Drude's, unscreened. All electrons are taken to have one mean free path λ, which isn't calculated. Correlations that make electrons heavier are left out."], "structure": {"cell": {"a": 4.383, "c": 11.911}, "sites": [["La", "2a", 0, 0, 0], ["Sc", "2c", 0, 0.5, 0.25], ["Mg", "2d", 0, 0.5, 0.75], ["Ge", "4e", 0, 0, 0.3894]], "relaxed_in": "r²SCAN", "starting_structure": "a calculated one from the Alexandria database"}, "values": {"plasma_frequency_eV": 2.71, "rms_fermi_velocity_1e5_m_per_s": 4.78, "resistivity_times_mean_free_path_1e-16_ohm_m2": 33.3, "lowest_plasma_frequency_eV": 2.28, "highest_plasma_frequency_eV": 3.42, "resistivity_times_mean_free_path_along_best_axis_1e-16_ohm_m2": 22.3, "resistivity_times_mean_free_path_along_worst_axis_1e-16_ohm_m2": 44.3}, "ground_state": {"method": "r²SCAN", "program": "dft", "energy_above_hull_meV_per_atom": 39, "magnetic_order": "none"}, "notes_on_the_results": {"notes": ["The plasma frequency is 2.28 eV in the ab plane and 3.42 along c, with a root mean square of 2.71. On their own k-mesh, these sums have 0.28 states per eV and atom at the Fermi level.", "The resistivity times λ is 44.3 × 10⁻¹⁶ Ω m² in the ab plane and 22.3 along c, with a harmonic mean of 33.3."]}, "run_times": {"this_property": ["r²SCAN single point with band energies, 3 runs (5 atoms, 400 k-points): from 14 s (bands at 87 k-points) to 35 s (bands at 320 k-points) on 4 vCPUs (AMD EPYC), summing to 69 s.", "BoltzTraP2, band interpolation and Boltzmann transport, 2 runs (5 atoms, 3 bands): 3 s (87 irreducible k-points) and 3 s (180 irreducible k-points) on 4 vCPUs (AMD EPYC).", "Together these used 5.0 vCPU-minutes."]}}